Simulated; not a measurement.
{"title": "Later ligand exchange, on α-cristobalite SiO₂(101) with 4.9 single silanols per nm²: first WF₆ binds at O–H and loses F as HF; and in this step the grafted group loses F as HF to another O–H", "sort": "later ligand exchange", "process": "Steps of this sort occur in a precursor's half-cycle of atomic layer deposition. These molecules and this surface are one of many combinations that were calculated for comparison, and need not be a working process.", "equation": "O–H* + O–WF₅* → (O)₂WF₄* + HF", "notation": "A star marks what is bound to the surface. The atoms before a grafted atom count the surface's hydrogens that its ligands have taken, and it may be bonded to more.", "surface": "α-cristobalite SiO₂(101) with 4.9 single silanols per nm², carrying the product of O–H* + WF₆ → O–WF₅* + HF. Its W atom is bonded to one O of the face's own", "molecules": ["WF₆, tungsten hexafluoride", "HF, hydrogen fluoride"], "series": [{"series": "on several surfaces: first WF₆ binds at X–H and loses F as HF; and in this step the grafted group loses F as HF to another X–H", "what_changes": "the surface", "here": "α-cristobalite SiO₂(101) with 4.9 single silanols per nm²"}, {"series": "on α-cristobalite SiO₂(101) with 4.9 single silanols per nm²: WF₆ loses one F after another, the first as it arrives from the gas", "what_changes": "the number of ligands already lost", "here": 1}], "method": {"slab": "The slab was cut from the bulk crystal, with two sheets of tetrahedra. Its lowest layers are held at the bulk's places, and their cut bonds are capped with H. Its top was annealed with the learned potential PET-MAD-S 1.6, and r²SCAN+rVV10 then chose among several forms. The cell has r²SCAN+rVV10's own lattice constants. For this record DFT relaxed all but the 40 held atoms of the slab's 117 (WSi₃₂H₁₅O₆₄F₅), in a periodic cell of 12.86 by 12.86 Å at 99° (1.63 nm²) that is 25 Å high.", "dft": "Plane-wave PAW DFT in our DFT code, with a cutoff of 570 eV (around which the plane waves fade out), the Γ point alone, Gaussian smearing of 0.01 eV and a dipole correction. Each gas is one molecule in a box, at the same cutoff. Structures were converged on r²SCAN+rVV10's own forces, to 0.03 eV/Å unless a doubt says otherwise, by our optimiser, in which a learned potential only chooses the next point. Each energy is then a single point with a search for lower electronic states, magnetic ones included. The values in HSE06-D3(BJ), rev-vdW-DF2, RPBE and ωB97M-V are such single points on r²SCAN+rVV10's structures, and not those methods' own minima or saddles. RPBE has no dispersion term, so can put a state that dispersion binds, as it does a large adsorbed molecule, far too high.", "search": "Paths were searched with the potential PET-MAD (PET-MAD-S 1.6, learned from r²SCAN without spin), with D3(BJ) added. From 15 choices of reacting atoms it relaxed 217 poses with the bonds half made, tried to climb from 32 of them to saddles, and drove the bonds from 20 other starts, and found 48 paths, repeats included. The choices were of these sorts: at an OH bonded to one Si, with that group's own hydrogen; at an OH bonded to one Si, with the proton of a neighbour, an OH bonded to one Si. A second learned potential made 162 further searches for saddles. The path that is given began as the second potential's proposal. 9 of the lowest paths were then tried in DFT. The record gives one that runs downhill from the gas if there is one, and otherwise the lowest, preferring those without side reactions. Each saddle has a negative curvature in DFT, and was followed down on both sides. A lower path, or another reaction altogether, may exist.", "zero_point_terms": "They are harmonic, from the vibrations of 10 atoms at and around the reacting bonds, with all the others held. Each is for r²SCAN+rVV10's own states, and needn't suit a method whose value is between others.", "warnings": "The optimiser's points go through the program's interface for dynamics, which can warn of a trajectory's energy whenever the search jumps to an unrelated structure. A real change of electronic state at a given structure shows against its single point, and is then listed as a doubt."}, "known_errors": ["This sort of step missed our check against measurements. Against 4 measured apparent activation energies, of silanes with silica's OH and of water with Al–CH₃, with zero-point terms added, r²SCAN+rVV10 was off by 0.27 eV on average (31% of their mean size), and too low in 2. On the same structures the error was 0.26 eV (30%) in HSE06-D3(BJ), 0.28 eV (33%) in rev-vdW-DF2, 0.48 eV (56%) in RPBE. Of 5 differences over 0.3 eV between those cases, r²SCAN+rVV10 had the right sign in 3, and was off by 0.45 eV (55%) on average. One reference was measured in supercritical CO₂, and one is our slope through two measured rates. No barrier of a metal precursor, or on a nitride, was checked. As a rough test of energies, one molecule's ligand exchanges in r²SCAN+rVV10 released this share of a whole cycle's measured heat, which includes the film's condensation: 72% for Al₂O₃.", "In 97 random steps of this kind, searched with one potential, a second search with twice the tries found a path more than 0.1 eV lower, or one with no barrier, in 16, where barriers averaged 0.9 eV. Three slower ones hadn't ended, and neither search can find a mechanism that wasn't among its routes.", "On our structures, mostly of non-metals, VASP's single points repeated 133 of r²SCAN+rVV10's barriers to 0.008 eV on average (1% of their mean size), and 159 reaction energies to 0.012 eV (1%). A finer k-mesh moved such values by under 0.01 eV on average (under 1%), and by 0.17 eV at most.", "Energies are electronic ones, extrapolated to no smearing, with no zero-point, thermal or entropy terms and no spin–orbit coupling. They hold for this slab and coverage, and the slab's size wasn't varied for this case."], "reacting_bonds": {"site_and_mechanism": "at an OH bonded to one Si, with that group's own hydrogen", "bonds_to_form": ["H102–F114", "W112–O98"], "bonds_to_break": ["O98–H102"], "bonds_free_to_break_or_stay": ["W112–F114"]}, "outcome": "One saddle was found on the path.", "values": [{"quantity": "barrier", "definition": "The energy of the saddle less that of the surface before the step. The path itself starts 0.13 eV above the latter, and no barrier between those two was calculated.", "eV": {"r²SCAN+rVV10": 1.22, "HSE06-D3(BJ)": 1.4, "rev-vdW-DF2": 1.33, "RPBE": 1.87, "ωB97M-V": 1.28}, "agreement": "The slab's 4 methods with dispersion span 0.18 eV, or 15% of r²SCAN+rVV10's value.", "zero_point_term_to_add_eV": {"r²SCAN+rVV10": -0.01}}, {"quantity": "reverse barrier", "definition": "The energy of the saddle less that of the path's end.", "eV": {"r²SCAN+rVV10": 0.39, "HSE06-D3(BJ)": 0.43, "rev-vdW-DF2": 0.4, "RPBE": 0.4, "ωB97M-V": 0.4}, "agreement": "The slab's 4 methods with dispersion span 0.04 eV, or 10% of r²SCAN+rVV10's value.", "zero_point_term_to_add_eV": {"r²SCAN+rVV10": -0.02}}, {"quantity": "reaction energy", "definition": "The energy of the products apart less that of the surface before the step. It's negative where the step releases energy. The surface after was relaxed from this path's end, and may not be in its lowest form.", "eV": {"r²SCAN+rVV10": 0.78, "HSE06-D3(BJ)": 0.66, "rev-vdW-DF2": 0.71, "RPBE": 0.68, "ωB97M-V": 0.72}, "agreement": "The slab's 4 methods with dispersion agree on the sign, and span 0.12 eV, or 15% of r²SCAN+rVV10's value. RPBE, without dispersion, has the same sign as r²SCAN+rVV10.", "zero_point_term_to_add_eV": {"r²SCAN+rVV10": -0.09}}, {"quantity": "reaction energy to the lowest product found", "definition": "The same equation's energy, to the lowest product of a separate search over sites and conformers, which a learned potential proposed and DFT relaxed. No path to that product was calculated. This case's series take this value. Its route or site, before it relaxed: at an OH bonded to one Si, with that group's own hydrogen. In it O97 is bonded to Si73 and W112; W112 is bonded to F117, F113, O105, O97, F115 and F116.", "eV": {"r²SCAN+rVV10": 0.58, "HSE06-D3(BJ)": 0.49, "rev-vdW-DF2": 0.53, "RPBE": 0.6, "ωB97M-V": 0.53}, "agreement": "The slab's 4 methods with dispersion agree on the sign, and span 0.09 eV, or 16% of r²SCAN+rVV10's value. RPBE, without dispersion, has the same sign as r²SCAN+rVV10."}, {"quantity": "reaction energy before anything leaves", "definition": "The energy of the path's end less that of the surface before the step.", "eV": {"r²SCAN+rVV10": 0.82, "HSE06-D3(BJ)": 0.97, "rev-vdW-DF2": 0.93, "RPBE": 1.47, "ωB97M-V": 0.87}, "agreement": "The slab's 4 methods with dispersion agree on the sign, and span 0.15 eV, or 18% of r²SCAN+rVV10's value. RPBE, without dispersion, has the same sign as r²SCAN+rVV10.", "zero_point_term_to_add_eV": {"r²SCAN+rVV10": 0.01}}, {"quantity": "desorption energy of what leaves", "definition": "The energy of the products apart less that of the path's end. It includes the surface's relaxation afterwards, and no barrier to it was searched for.", "eV": {"r²SCAN+rVV10": -0.05, "HSE06-D3(BJ)": -0.31, "rev-vdW-DF2": -0.23, "RPBE": -0.79, "ωB97M-V": -0.15}, "agreement": "The slab's 4 methods with dispersion agree on the sign, and span 0.26 eV. RPBE, without dispersion, has the same sign as r²SCAN+rVV10.", "zero_point_term_to_add_eV": {"r²SCAN+rVV10": -0.09}}], "rate_constants": {"about": "log₁₀ of rates in s⁻¹ over one saddle at one site, by harmonic transition-state theory. Each takes its method's energies, and r²SCAN+rVV10's quantum vibrations of the atoms that the zero-point terms cover, with those under 50 cm⁻¹ raised to that. The spread is that of the methods with dispersion. It isn't the whole error, since tunnelling, other paths, anharmonic motion and the other atoms' entropy are left out. None is given where a barrier is too low for the theory, or from a molecule that the method binds by under 3kT. They haven't been checked against measurements, and aren't rates of growth or etching.", "tables": [{"of": "From the surface before the step over the saddle.", "rates": [{"celsius": 100, "log10_per_second": {"r²SCAN+rVV10": -4.6, "HSE06-D3(BJ)": -7.1, "rev-vdW-DF2": -6.1, "RPBE": -13.5, "ωB97M-V": -5.4}, "spread_in_decades": 2.5}, {"celsius": 200, "log10_per_second": {"r²SCAN+rVV10": -1.2, "HSE06-D3(BJ)": -3.2, "rev-vdW-DF2": -2.4, "RPBE": -8.2, "ωB97M-V": -1.8}, "spread_in_decades": 2.0}, {"celsius": 300, "log10_per_second": {"r²SCAN+rVV10": 1.0, "HSE06-D3(BJ)": -0.6, "rev-vdW-DF2": 0.0, "RPBE": -4.8, "ωB97M-V": 0.5}, "spread_in_decades": 1.6}, {"celsius": 400, "log10_per_second": {"r²SCAN+rVV10": 2.5, "HSE06-D3(BJ)": 1.2, "rev-vdW-DF2": 1.7, "RPBE": -2.4, "ωB97M-V": 2.1}, "spread_in_decades": 1.3}]}]}, "states": {"about": "All of these are r²SCAN+rVV10's, unless a key names another method. An atom's number is its place in the cell, and a bonded neighbour is any atom within about 1.3 times the sum of the covalent radii, which at a saddle can be a mere contact. Energies count from the surface before the step, with any arriving gas far away. An imaginary wavenumber is from DFT's curvature along a direction that the optimiser's model gave, so its size is a lower limit. Stiff vibrations are the harmonic ones above 1300 cm⁻¹, of the atoms around the reacting bonds alone. A slab's gap and edges are those of the whole thin slab at its k-points, surface states and underside included, so they aren't the material's own. Where a molecule has no bound empty level, its LUMO is a state of its box. The dipole is the whole cell's, and is positive where its positive end is on top.", "in_order": [{"state": "the surface before the step", "is": "a minimum", "energy_eV": 0.0, "lengths_Å": {"H102–F114": 5.02, "W112–O98": 3.84, "O98–H102": 0.96, "W112–F114": 1.84}, "stiff_vibrations_per_cm": [3820], "bonded_neighbours_Å": {"O98": "H102 0.96, Si74 1.62", "H102": "O98 0.96", "W112": "O105 1.83, F116 1.84, F114 1.84, F113 1.85, F117 1.86, F115 1.87", "F114": "W112 1.84"}, "bader_charges_e": {"O98": -1.46, "H102": 0.63, "W112": 3.46, "F114": -0.59}, "gap_eV": {"r²SCAN+rVV10": 3.39, "HSE06-D3(BJ)": 4.57}, "band_edges_from_the_vacuum_eV": {"r²SCAN+rVV10": {"highest_filled": -8.51, "lowest_empty": -5.12}, "HSE06-D3(BJ)": {"highest_filled": -9.4, "lowest_empty": -4.84}}, "dipole_e_Å": -0.3}, {"state": "the path's start", "is": "a minimum", "energy_eV": 0.13, "lengths_Å": {"H102–F114": 2.73, "W112–O98": 3.77, "O98–H102": 0.96, "W112–F114": 1.87}}, {"state": "the saddle", "is": "a saddle", "energy_eV": 1.22, "lengths_Å": {"H102–F114": 0.96, "W112–O98": 2.0, "O98–H102": 1.64, "W112–F114": 2.36}, "angles_deg": {"O98–H102–F114": 124, "W112–F114–H102": 86, "H102–O98–W112": 86, "F114–W112–O98": 64}, "imaginary_wavenumber_per_cm": 150, "stiff_vibrations_per_cm": [3267], "bonded_neighbours_Å": {"O98": "Si74 1.65, W112 2.00", "H102": "F114 0.96", "W112": "F113 1.85, F116 1.85, F117 1.87, F115 1.88, F114 2.36, O105 1.85, O98 2.00", "F114": "H102 0.96, W112 2.36"}, "bader_charges_e": {"O98": -1.42, "H102": 0.74, "W112": 3.4, "F114": -0.74}, "gap_eV": {"r²SCAN+rVV10": 3.27, "HSE06-D3(BJ)": 4.48}, "dipole_e_Å": -0.36}, {"state": "the path's end", "is": "a minimum", "energy_eV": 0.82, "lengths_Å": {"H102–F114": 0.98, "W112–O98": 1.92, "O98–H102": 2.69, "W112–F114": 2.42}, "stiff_vibrations_per_cm": [2855], "bonded_neighbours_Å": {"O98": "Si74 1.63, W112 1.92", "H102": "F114 0.98", "W112": "F113 1.85, F116 1.85, F117 1.89, F115 1.90, F114 2.42, O105 1.87, O98 1.92", "F114": "H102 0.98, W112 2.42"}, "bader_charges_e": {"O98": -1.39, "H102": 0.74, "W112": 3.41, "F114": -0.76}, "gap_eV": {"r²SCAN+rVV10": 3.71, "HSE06-D3(BJ)": 4.93}, "dipole_e_Å": -0.42}, {"state": "the surface after the step", "is": "a minimum", "lengths_Å": {"W112–O98": 1.87}, "bonded_neighbours_Å": {"O98": "Si74 1.65, W112 1.87", "W112": "F116 1.83, F117 1.85, F113 1.86, F115 1.89, O98 1.87, O105 1.87"}, "bader_charges_e": {"O98": -1.35, "W112": 3.42}, "gap_eV": {"r²SCAN+rVV10": 3.54, "HSE06-D3(BJ)": 4.75}, "band_edges_from_the_vacuum_eV": {"r²SCAN+rVV10": {"highest_filled": -8.36, "lowest_empty": -4.82}, "HSE06-D3(BJ)": {"highest_filled": -9.3, "lowest_empty": -4.55}}, "dipole_e_Å": -0.35}, {"state": "the leaving gas", "is": "a molecule of HF", "lengths_Å": {"H102–F114": 0.92}, "stiff_vibrations_per_cm": [4091], "bonded_neighbours_Å": {"H102": "F114 0.92", "F114": "H102 0.92"}, "bader_charges_e": {"H102": 0.72, "F114": -0.72}, "homo_lumo_gap_eV": {"r²SCAN+rVV10": 9.74, "HSE06-D3(BJ)": 10.74}}]}, "structures": {"about": "Positions in Å of the reacting groups and the atoms that hold them, with the vacuum along +z. The slab is periodic in its plane, so two bonded atoms may be printed a cell apart. The minima and saddles are r²SCAN+rVV10's.", "the path's start": "Si74 1.23 10.54 12.34; O98 1.30 11.15 13.84; H102 0.88 11.99 14.03; O105 4.98 11.71 14.27; W112 4.40 11.36 15.97; F113 3.65 11.02 17.63; F114 2.97 12.52 15.70; F115 3.48 9.86 15.36; F116 5.37 12.74 16.70; F117 5.82 10.25 16.35", "the saddle": "Si74 1.31 10.70 12.39; O98 1.89 11.20 13.85; H102 1.77 12.67 14.55; O105 4.54 11.61 14.07; W112 3.31 10.84 15.21; F113 1.90 10.50 16.35; F114 2.32 12.98 15.28; F115 3.06 9.15 14.42; F116 3.96 11.87 16.60; F117 4.61 9.72 15.95", "the path's end": "Si74 1.31 10.74 12.36; O98 1.88 11.28 13.79; H102 1.87 13.80 14.72; O105 4.52 11.63 14.06; W112 3.18 10.94 15.16; F113 1.74 10.68 16.29; F114 2.50 13.26 15.24; F115 2.91 9.20 14.45; F116 3.83 11.94 16.58; F117 4.47 9.80 15.93"}, "run_times": ["search for the lowest product with the learned potential PET-MAD and D3(BJ), 2 runs (117 to 119 atoms): 381 to 665 s each on 16 vCPUs (AMD EPYC, Intel Xeon).", "first guesses at the step's saddles with the learned potential PET-MAD and D3(BJ), 2 runs (117 to 119 atoms): 265 to 478 s each on 16 vCPUs (Intel Xeon).", "relaxations with a learned potential, and not DFT, 2 runs (115 to 117 atoms): 18 to 53 s each on one shared H100.", "checks of the proposed structures with the learned potential PET-MAD and D3(BJ), 3 runs (117 to 119 atoms): 38 to 160 s each on 8 vCPUs (AMD EPYC, Intel Xeon).", "r²SCAN+rVV10 relaxation in our DFT code, with the learned potential PET-MAD choosing the steps, 11 runs (112 to 117 atoms): 35 to 113 s each on 16 vCPUs (AMD EPYC, Intel Xeon).", "r²SCAN+rVV10 single point in our DFT code, with a search for lower electronic states, 14 runs (112 to 117 atoms): 46 to 241 s each on 16 vCPUs (AMD EPYC, AMD EPYC 9755, Intel Xeon).", "r²SCAN+rVV10 relaxation of a molecule in our DFT code, with the learned potential PET-MAD choosing the steps, 2 runs (2 to 7 atoms): 19 to 22 s each on 8 vCPUs (AMD EPYC).", "r²SCAN+rVV10 single point of a molecule in our DFT code, with a search for lower electronic states, 2 runs (2 to 7 atoms): 31 to 34 s each on 8 vCPUs (AMD EPYC, AMD EPYC 9755).", "search for the step's paths with the learned potential PET-MAD and D3(BJ) (117 atoms): 3,933 s on 16 vCPUs (AMD EPYC).", "searches for saddles and their ends with a learned potential, and not DFT, 3 runs (117 atoms): 42 to 142 s each on one shared H100.", "turning groups about their bonds, with no energies: 2 s on 4 vCPUs (Intel Xeon).", "r²SCAN+rVV10 search for saddles and their ends in our DFT code, with the learned potential PET-MAD choosing the steps (117 atoms): 2,835 s on 16 vCPUs (Intel Xeon).", "rev-vdW-DF2 single point in our DFT code, with a search for lower electronic states, 2 runs (115 to 117 atoms): 54 to 79 s each on 16 vCPUs (AMD EPYC, Intel Xeon).", "RPBE single point in our DFT code, with a search for lower electronic states, 2 runs (115 to 117 atoms): 41 to 56 s each on 16 vCPUs (AMD EPYC, AMD EPYC 9755).", "HSE06-D3(BJ) single point in our DFT code, with a search for lower electronic states (115 atoms): 23 s on one H100.", "ωB97M-V single point in our DFT code, with a search for lower electronic states (115 atoms): 33 s on one H100.", "rev-vdW-DF2 single point of a molecule in our DFT code, with a search for lower electronic states (2 atoms): 17 s on 8 vCPUs (AMD EPYC).", "RPBE single point of a molecule in our DFT code, with a search for lower electronic states (2 atoms): 8 s on 8 vCPUs (Intel Xeon).", "HSE06-D3(BJ) single point of a molecule in our DFT code, with a search for lower electronic states (2 atoms): 13 s on 8 vCPUs (Intel Xeon).", "ωB97M-V single point of a molecule in our DFT code, with a search for lower electronic states (2 atoms): 43 s on 8 vCPUs (Intel Xeon).", "HSE06-D3(BJ) single point in our DFT code, with a search for lower electronic states (117 atoms): 12 s on one H200.", "ωB97M-V single point in our DFT code, with a search for lower electronic states (117 atoms): 25 s on one H200.", "rev-vdW-DF2 single points on 3 structures in our DFT code, with a search for lower electronic states (117 atoms): 317 s on 16 vCPUs (Intel Xeon).", "RPBE single points on 3 structures in our DFT code, with a search for lower electronic states (117 atoms): 106 s on 16 vCPUs (Intel Xeon).", "HSE06-D3(BJ) single points on 3 structures in our DFT code, with a search for lower electronic states (117 atoms): 64 s on one H100.", "ωB97M-V single points on 3 structures in our DFT code, with a search for lower electronic states (117 atoms): 94 s on one H100.", "r²SCAN+rVV10 force constants by finite differences in our DFT code, 4 runs (115 to 117 atoms): 459 to 1,312 s each on 16 vCPUs (AMD EPYC, Intel Xeon, Intel Xeon 6975P-C).", "r²SCAN+rVV10 force constants by finite differences in our DFT code (2 atoms): 39 s on 8 vCPUs (Intel Xeon)."]}